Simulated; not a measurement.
{"formula": "Sr2TiO4", "space_group": "I4/mmm", "property": "relaxed structure and ground state", "method": {"name": "RPBE", "program": "dft", "in_general": "The crystal is relaxed with density functional theory in a plane-wave PAW code, using RPBE, a GGA functional, with spin. DFT starts from a learned potential's guess (PET-MAD or PET-OMat) where that lies near the starting structure, and from the starting structure too where the guess goes far. A few collinear magnetic orders are tried wherever a moment survives, and the relaxation keeps the starting symmetry unless such an order lowers it. All this is at 0 K, for perfectly ordered crystals, without zero-point energy, spin–orbit coupling, a Hubbard U or long-range dispersion forces."}, "values": {"volume_Å3_per_atom": 14.31, "density_g_per_cm3": 4.76, "formation_energy_eV_per_atom": -2.857, "band_gap_eV": 1.97, "least_direct_gap_eV": 2.16, "magnetic_order": "none"}, "structure": {"cell": {"a": 3.961, "c": 12.774}, "sites": [["Sr", "4e", 0, 0, 0.3549], ["Ti", "2a", 0, 0, 0], ["O", "4c", 0, 0.5, 0], ["O", "4e", 0, 0, 0.1576]], "relaxed_in": "RPBE", "starting_structure": "a measured one from the Crystallography Open Database", "before_relaxation": {"space_group": "I4/mmm", "cell": {"a": 3.884, "c": 12.6}, "sites": [["Sr", "4e", 0, 0, 0.355], ["Ti", "2a", 0, 0, 0], ["O", "4c", 0, 0.5, 0], ["O", "4e", 0, 0, 0.152]]}}, "measured": ["Measured at an unlisted temperature: a = 3.884 Å and c = 12.600 Å (Miwa et al., Journal of the European Ceramic Society, 2007; COD 1517788). The relaxed volume is 5.4% larger. In the measured cell, the relaxed fractional coordinates put every atom within 0.08 Å of its measured place."], "notes_on_the_results": {"notes": ["Relaxed Sr₂TiO₄: space group I4/mmm, 7 atoms in the primitive cell, 14.31 Å³ per atom, 4.76 g/cm³", "Neighbours: Sr has 9 O (1 at 2.52, 4 at 2.71 and 4 at 2.81 Å). Ti has 6 O (4 at 1.98 and 2 at 2.01 Å) [TiO₆ octahedron]. O1 has 2 Ti at 1.98 Å (180° apart) and 4 Sr at 2.71 Å. O2 has 1 Ti at 2.01 Å and 5 Sr (1 at 2.52 and 4 at 2.81 Å). The shortest Sr–Ti distance is 3.36 Å, Sr–Sr 3.71 Å and Ti–Ti 3.96 Å.", "Formation energy: −2.857 eV per atom, from fcc Sr (space group Fm-3m, ferromagnetic in RPBE, unlike the real metal), hcp Ti (space group P6_3/mmc) and O₂ molecules.", "Magnetism: no moments survive from a start with parallel spins.", "Band gap (RPBE): 1.97 eV, indirect, from the zone-boundary point k = (0.5, 0.5, 0) to Γ. The least direct gap is 2.16 eV, at Γ. Here k is in the reciprocal axes of the conventional cell."]}, "run_times": {"this_calculation": ["RPBE single point, 2 runs (7 atoms): 4 s (100 k-points, spin-polarised) and 10 s (400 k-points) on 4 vCPUs (Intel Xeon).", "RPBE relaxation (7 atoms, 100 k-points, 8 steps): 44 s on 4 vCPUs (Intel Xeon).", "RPBE single point with band energies, 2 runs (7 atoms, 100 k-points): 2 s (bands at 14 k-points) and 3 s (bands at 60 k-points) on 4 vCPUs (Intel Xeon).", "Together these used 4.2 vCPU-minutes."]}}